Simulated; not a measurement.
{"formula": "CeFeSi2", "space_group": "P-1", "property": "Bader charges", "method": {"name": "r²SCAN, with Bader's analysis of the density", "program": "our DFT code", "known_error": "In our tests on over 100 crystals, our DFT code's and VASP's mean charges of an element differed by 0.01 e in the median, and by about 0.3 e at most, in perchlorates, where our DFT code's match a calculation with all the electrons."}, "notes": ["Sites are numbered by element in the order of the structure's list, and are given only where an element's atoms differ by 0.05 e or more.", "A Bader charge is not an oxidation state: in a salt it's usually smaller, and in an alloy it also counts how the atoms share the space.", "Our own script averages the atoms' charges, and gives any maximum of the density on a bond between two like atoms of a non-metal or metalloid to those atoms.", "Electrons between the atoms, as in an electride, count as an atom's unless the density has a maximum there.", "The remaining notes are on the crystal's structure and ground state.", "r²SCAN leaves the 4f electron of trivalent Ce at the Fermi level, which can make an insulator a metal. A partly filled 4f shell has several states in r²SCAN, and a calculation can end in one that is up to 0.1 eV per atom above the lowest.", "r²SCAN can give a metal moments that are too large, or that the real one lacks, and can choose the wrong order."], "values": {"mean_charges_e": {"Ce": 1.43, "Fe": -0.45, "Si": -0.49}, "charges_of_unlike_sites_e": {"Si1": -0.78, "Si2": -0.21}, "mean_basin_volumes_Å3": {"Ce": 19.6, "Fe": 13.6, "Si": 17.6}}, "structure": {"cell": {"a": 4.044, "b": 4.317, "c": 8.089, "alpha": 75.62, "beta": 89.85, "gamma": 89.85}, "sites": [["Ce", "2i", 0.2484, 0.3876, 0.2079], ["Fe", "2i", 0.2504, 0.1132, 0.6118], ["Si", "2i", 0.2501, 0.0484, 0.9063], ["Si", "2i", 0.2496, 0.6744, 0.5029]], "relaxed_in": "r²SCAN", "starting_structure": "a calculated one from the Materials Project"}, "ground_state": {"method": "r²SCAN", "program": "our DFT code", "energy_above_hull_meV_per_atom": 0, "magnetic_order": "antiferromagnetic"}, "notes_on_the_results": {"notes": ["The remaining notes are on the crystal's structure and ground state.", "The crystal's structure is within 0.1 Å of space group P2_1/m.", "The crystal's relaxation began in space group Cmcm with 8 atoms in the primitive cell, and didn't keep that symmetry.", "Against the structure on which the magnetic orders were first compared, the lowest one's relaxation shifts atoms by up to 0.35 Å."]}, "run_times": {"this_property": ["Our DFT code, r²SCAN single point with Bader charges (16 atoms, 360 k-points, spin-polarised): 5.3 min on 16 vCPUs (AMD EPYC)."]}}